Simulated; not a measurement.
{"formula": "MnGa2TeO8", "space_group": "Cmmm", "property": "orbital make-up of the electronic states", "method": {"name": "r²SCAN+U (U = 1.7 eV on Mn), with Löwdin's projections of the states", "program": "our DFT code", "known_error": "In our tests on eleven compounds of Cr to Ni, VASP's U, which acts on other orbitals than our DFT code's, gave the d states 1 to 9 points more of the valence edge, in one made the lowest empty state another band's, and moved the d states' centre up by up to 0.4 eV and the anion's p down by up to 0.6 in the five where those were compared, while another choice of orbitals often changes a share by 10 to 60% of itself."}, "notes": ["Our DFT code projects the states on free atoms' orbitals, made orthogonal by Löwdin's method, and our own script averages over energy, so counts and shares are approximate.", "A shell's centre is the mean energy of the middle 80% of its filled states, over all its element's atoms, and its marks are the means around their 10% and 90% points. Its count includes its share of the bonds, so a formally empty shell has one too.", "What a shell has below the lowest energy that is counted, as in the 2s bands of N, O and F, is left out, so its count can be short.", "Energies are from the valence-band top, and states are counted down to −12 eV, or −17 for Ga 4s and Te 5s. A shell may have gaps between its marks, so its centre is a mean and needn't be a level. Weight in a distant band can pull a mark far out, and the centre too.", "The U lowers the filled states of the shell that it acts on and raises the empty ones, so these figures depend on its size.", "The shares of the highest filled and the lowest empty state are means over any states that are degenerate with them. Those within 0.3 eV can differ, since a flatter band nearby can outweigh that state.", "The rest of the states lies in shells that aren't named, such as most elements' outer s, or in no orbital, as between the atoms. Most metals' empty p shells aren't projected on, so their neighbours' counts and shares take in part of that weight.", "These states are calculated without spin–orbit coupling, which would split Te 5p.", "The remaining notes are on the crystal's structure and ground state.", "In our tests on oxides, the gap in r²SCAN with a U missed measured ones by 0.5 eV on average, and was about as often too wide as too narrow.", "r²SCAN+U can choose the wrong magnetic order, or give one to a crystal that really has none."], "values": {"filled_shells": {"Mn 3d": {"electrons_per_atom": 4.7, "centre_eV": -4.26, "lower_mark_eV": -6.2, "upper_mark_eV": -1.8}, "Ga 4s": {"electrons_per_atom": 0.5, "centre_eV": -6.3, "lower_mark_eV": -8.3, "upper_mark_eV": -3.4}, "Ga 4p": {"electrons_per_atom": 0.7, "centre_eV": -4.32, "lower_mark_eV": -7.1, "upper_mark_eV": -2.0}, "Te 5s": {"electrons_per_atom": 0.7, "centre_eV": -10.28, "lower_mark_eV": -11.6, "upper_mark_eV": -7.9}, "Te 5p": {"electrons_per_atom": 1.2, "centre_eV": -6.2, "lower_mark_eV": -7.6, "upper_mark_eV": -3.9}, "O 2p": {"electrons_per_atom": 4.9, "centre_eV": -3.08, "lower_mark_eV": -6.5, "upper_mark_eV": -0.8}}, "shares_within_0.3_eV_of_the_valence_band_top_percent": {"O 2p": 92, "Mn 3d": 6, "the rest": 1}, "shares_within_0.3_eV_of_the_conduction_band_bottom_percent": {"Mn 3d": 51, "O 2p": 38, "Te 5p": 2, "Ga 4p": 1, "the rest": 7}, "shares_of_the_highest_filled_state_percent": {"O 2p": 98, "Mn 3d": 1, "the rest": 1}, "shares_of_the_lowest_empty_state_percent": {"Mn 3d": 53, "O 2p": 34, "Te 5p": 4, "Ga 4p": 1, "the rest": 8}}, "structure": {"cell": {"a": 6.274, "b": 6.585, "c": 5.929}, "sites": [["Mn", "2a", 0, 0, 0], ["Ga", "4l", 0, 0.5, 0.2403], ["Te", "2d", 0, 0, 0.5], ["O", "4g", 0.2985, 0, 0], ["O", "4h", 0.3054, 0, 0.5], ["O", "8n", 0, 0.1883, 0.2505]], "relaxed_in": "r²SCAN+U (U = 1.7 eV on Mn)", "starting_structure": "a calculated one from the Alexandria database"}, "ground_state": {"method": "r²SCAN+U", "program": "our DFT code", "energy_above_hull_meV_per_atom": 32, "magnetic_order": "antiferromagnetic"}, "run_times": {"this_property": ["Our DFT code, r²SCAN+U single point with density of states (24 atoms, 96 k-points, 768-point k-mesh for the density of states, spin-polarised): 51 s on 16 vCPUs (AMD EPYC)."]}}